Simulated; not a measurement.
{"material": "amorphous Sc₂O₃ on GaP", "family": "amorphous insulators on silicon, germanium and other cubic channels", "design": {"channel": "GaP", "host": "Sc", "guest": null, "share": 0.2, "nitrogen": 0}, "what": "one periodic stack of amorphous Sc₂O₃ and GaP(001), with two interfaces", "formula": "Ga48Sc50O87P40", "method": "A stack is periodic, with two abrupt interfaces on GaP(001), and has no native oxide, interlayer, hydrogen or fixed charge. Both of the channel's faces end in Ga. The insulator has just enough extra anions to take the electrons of the faces' cut bonds. The insulator was melted and quenched between the faces by the learned potential PET-MAD, with every mass set to 25 u, under restraints that keep the channel whole, its back bonds free of anions, the anions apart and the film unpolarised. Then r²SCAN relaxed it for up to about eight steps at one k-point, with the channel's inner planes held, and lined up the two sides by the potentials at their atoms. The insulator's edges are medians over 6 cells of the glass alone, which PET-MAD quenched and r²SCAN relaxed. They are from PBE0 with 1/ε∞ of exact exchange, in one snapshot of PET-MAD's zero-point and 300 K vibrations. The channel's edges are HSE06's at r²SCAN's lattice, with the valence edge raised as spin–orbit coupling raises r²SCAN's. The code is our DFT code, but for the channel's lattice and spin–orbit shift and the glass's ε∞, which are VASP's.", "check_against_measurements": {"summary": "This method failed its check, against internal photoemission from one group on 12 channels and photoemission from seven groups on silicon. Between channels, a change in the insulator's conduction edge over the channel's valence edge was 0.68 eV off (root mean square), where 0.5 was allowed and predicting no change gives 0.70. A change of insulator was 0.69 eV off for electrons, against 0.64, and 0.87 for holes, against 0.92. Without silica, both were about twice as far off as predicting no change. Against internal photoemission, the conduction edges of insulators other than silica lay 0.5 eV too low on silicon, on average, and 0.5 eV too high on germanium. Barriers for holes were 0.7 eV too high on average, and Al₂O₃'s and HfO₂'s on silicon 0.9 to 2.3 eV too high. Nine of the alloy channels weren't compared, SiGe among them. The channel's gap, which the barrier for electrons subtracts, is unchecked, as are the density, the permittivity and the bonds.", "properties": {}}, "caveats": ["The potential feels no long-range field, and it sets where the ions near the interface end up, and so the interface's dipole. Melting eight pairs again in r²SCAN moved their mean barriers by up to 0.7 eV, and the standard errors leave that out.", "A stack has a gap if r²SCAN gives it over 0.3 eV at its one k-point. The others are averaged in, and the mean is unsound if they are the majority.", "By our own rule, a cell is partly crystallised if its cations' strongest Bragg peak is over half a perfect crystal's. Glassy ones have 0.15 to 0.4 of it, and some lie between.", "The hybrid's gaps of these glasses can miss those of real films by about 2 eV either way. Silica's is 9.9 eV against a measured 8.9 (Afanas'ev and Stesmans, 2000)."], "this_stack": {"electron_barrier_ev": 1.461, "hole_barrier_ev": 2.079, "r2scan_gap_at_one_k_point_ev": 1.889}, "mean_of_all_stacks": {"electron_barrier_ev": 1.302, "hole_barrier_ev": 2.238, "percent_with_a_gap": 100.0}, "partly_crystallised": false, "strongest_bragg_peak_of_the_cations": 0.289, "mean_atom_of_the_channel_faces": {"bonds_to_insulator_anions": 1.938, "bonds_to_insulator_cations": 0.062, "bonds_along_the_face": 0.0, "share_with_under_four_bonds": 0.062}, "largest_force_left_ev_angstrom": 0.305, "quench_ps": 13.8, "structure_from_learned_potential": {"lattice_angstrom": [[10.9, 0.0, 0.0], [0.0, 10.9, 0.0], [0.0, 0.0, 31.287]], "sites_fractional": [["Ga", 0.0258, 0.9997, 0.4461], ["Ga", 0.2276, 0.2371, 0.43], ["Ga", 0.9897, 0.5275, 0.433], ["Ga", 0.2392, 0.7145, 0.4414], ["Ga", 0.4752, 0.0317, 0.4481], ["Ga", 0.73, 0.2043, 0.4449], ["Ga", 0.5278, 0.5201, 0.431], ["Ga", 0.7395, 0.7447, 0.4312], ["P", 0.1117, 0.382, 0.3938], ["P", 0.3691, 0.1247, 0.391], ["P", 0.1337, 0.8685, 0.3972], ["P", 0.3741, 0.6199, 0.3923], ["P", 0.6356, 0.3634, 0.3963], ["P", 0.8748, 0.106, 0.399], ["P", 0.608, 0.8869, 0.3994], ["P", 0.8695, 0.6346, 0.3856], ["Ga", 0.9908, 0.2441, 0.3513], ["Ga", 0.2473, 0.9942, 0.3492], ["Ga", 0.0064, 0.757, 0.3484], ["Ga", 0.2474, 0.497, 0.3486], ["Ga", 0.5029, 0.2515, 0.35], ["Ga", 0.7455, 0.996, 0.3515], ["Ga", 0.4981, 0.7549, 0.3506], ["Ga", 0.7477, 0.4943, 0.3483], ["P", 0.125, 0.125, 0.3048], ["P", 0.375, 0.375, 0.3048], ["P", 0.125, 0.625, 0.3048], ["P", 0.375, 0.875, 0.3048], ["P", 0.625, 0.125, 0.3048], ["P", 0.875, 0.375, 0.3048], ["P", 0.625, 0.625, 0.3048], ["P", 0.875, 0.875, 0.3048], ["Ga", 0.0, 0.0, 0.2613], ["Ga", 0.25, 0.25, 0.2613], ["Ga", 0.0, 0.5, 0.2613], ["Ga", 0.25, 0.75, 0.2613], ["Ga", 0.5, 0.0, 0.2613], ["Ga", 0.75, 0.25, 0.2613], ["Ga", 0.5, 0.5, 0.2613], ["Ga", 0.75, 0.75, 0.2613], ["P", 0.125, 0.375, 0.2177], ["P", 0.375, 0.125, 0.2177], ["P", 0.125, 0.875, 0.2177], ["P", 0.375, 0.625, 0.2177], ["P", 0.625, 0.375, 0.2177], ["P", 0.875, 0.125, 0.2177], ["P", 0.625, 0.875, 0.2177], ["P", 0.875, 0.625, 0.2177], ["Ga", 0.0, 0.25, 0.1742], ["Ga", 0.25, 0.0, 0.1742], ["Ga", 0.0, 0.75, 0.1742], ["Ga", 0.25, 0.5, 0.1742], ["Ga", 0.5, 0.25, 0.1742], ["Ga", 0.75, 0.0, 0.1742], ["Ga", 0.5, 0.75, 0.1742], ["Ga", 0.75, 0.5, 0.1742], ["P", 0.125, 0.125, 0.1306], ["P", 0.375, 0.375, 0.1306], ["P", 0.125, 0.625, 0.1306], ["P", 0.375, 0.875, 0.1306], ["P", 0.625, 0.125, 0.1306], ["P", 0.875, 0.375, 0.1306], ["P", 0.625, 0.625, 0.1306], ["P", 0.875, 0.875, 0.1306], ["Ga", 0.0016, 0.0, 0.0879], ["Ga", 0.2537, 0.245, 0.0858], ["Ga", 0.0033, 0.4953, 0.0877], ["Ga", 0.2628, 0.7425, 0.0895], ["Ga", 0.5076, 0.9944, 0.0839], ["Ga", 0.7522, 0.249, 0.0859], ["Ga", 0.5059, 0.498, 0.0869], ["Ga", 0.7543, 0.7491, 0.0844], ["P", 0.1314, 0.3755, 0.0414], ["P", 0.3738, 0.1156, 0.0408], ["P", 0.1444, 0.8767, 0.0511], ["P", 0.4022, 0.6339, 0.0407], ["P", 0.6278, 0.3783, 0.0412], ["P", 0.8863, 0.1288, 0.0432], ["P", 0.6486, 0.8822, 0.0357], ["P", 0.8854, 0.6192, 0.0423], ["Ga", 0.0044, 0.2513, 0.996], ["Ga", 0.2813, 0.9538, 0.9985], ["Ga", 0.0355, 0.7482, 0.0094], ["Ga", 0.2356, 0.5396, 0.0122], ["Ga", 0.5025, 0.2433, 0.0015], ["Ga", 0.7568, 0.0437, 0.9909], ["Ga", 0.5255, 0.7662, 0.989], ["Ga", 0.7833, 0.4728, 0.9986], ["O", 0.2477, 0.5746, 0.8907], ["O", 0.3079, 0.2766, 0.48], ["Sc", 0.0873, 0.4891, 0.8845], ["O", 0.2175, 0.5243, 0.7064], ["Sc", 0.1291, 0.3998, 0.6674], ["Sc", 0.999, 0.9509, 0.5794], ["O", 0.4664, 0.4961, 0.4845], ["O", 0.3517, 0.1231, 0.745], ["O", 0.8221, 0.7495, 0.4833], ["O", 0.0929, 0.6398, 0.4617], ["Sc", 0.6796, 0.8062, 0.7914], ["Sc", 0.9346, 0.0169, 0.7896], ["Sc", 0.9925, 0.7381, 0.5066], ["O", 0.3351, 0.9797, 0.6711], ["O", 0.7582, 0.5393, 0.9436], ["Sc", 0.451, 0.2678, 0.765], ["O", 0.5608, 0.81, 0.847], ["Sc", 0.1873, 0.7406, 0.9165], ["Sc", 0.714, 0.9416, 0.6109], ["Sc", 0.9607, 0.6715, 0.6042], ["O", 0.965, 0.3467, 0.8883], ["Sc", 0.8613, 0.5059, 0.8089], ["O", 0.4224, 0.2729, 0.9498], ["Sc", 0.5511, 0.5219, 0.7849], ["Sc", 0.2601, 0.1958, 0.9173], ["Sc", 0.3778, 0.9357, 0.7324], ["O", 0.037, 0.5598, 0.8269], ["Sc", 0.6988, 0.0564, 0.7339], ["O", 0.7623, 0.7492, 0.7339], ["O", 0.6221, 0.582, 0.693], ["O", 0.7151, 0.46, 0.77], ["O", 0.6301, 0.2111, 0.7603], ["Sc", 0.4874, 0.3596, 0.6036], ["Sc", 0.378, 0.1309, 0.639], ["O", 0.8704, 0.839, 0.6051], ["O", 0.5867, 0.1428, 0.4707], ["O", 0.7859, 0.6781, 0.8224], ["O", 0.6618, 0.4176, 0.6221], ["Sc", 0.1895, 0.1999, 0.7548], ["O", 0.8114, 0.8089, 0.8888], ["O", 0.1439, 0.0856, 0.8818], ["O", 0.1522, 0.6483, 0.9795], ["O", 0.3832, 0.0068, 0.5007], ["Sc", 0.6071, 0.3882, 0.6857], ["O", 0.8905, 0.12, 0.7309], ["O", 0.8939, 0.4761, 0.4781], ["Sc", 0.3933, 0.7361, 0.8186], ["Sc", 0.6921, 0.299, 0.8201], ["Sc", 0.9056, 0.1015, 0.6609], ["O", 0.5625, 0.929, 0.7372], ["O", 0.0884, 0.7792, 0.5649], ["O", 0.8767, 0.3465, 0.9739], ["O", 0.212, 0.3322, 0.8759], ["Sc", 0.6364, 0.6574, 0.8766], ["Sc", 0.7533, 0.5943, 0.5108], ["O", 0.4939, 0.5773, 0.8479], ["Sc", 0.4633, 0.8934, 0.9031], ["O", 0.6145, 0.9917, 0.9098], ["Sc", 0.7549, 0.1831, 0.5513], ["O", 0.8525, 0.0418, 0.9413], ["O", 0.2347, 0.2614, 0.6442], ["O", 0.3954, 0.4602, 0.5596], ["Sc", 0.5993, 0.7676, 0.7042], ["O", 0.9488, 0.5128, 0.7482], ["O", 0.1075, 0.1658, 0.9602], ["O", 0.0952, 0.2551, 0.5458], ["O", 0.0544, 0.0274, 0.6369], ["O", 0.3095, 0.7353, 0.4947], ["Sc", 0.5023, 0.0777, 0.5475], ["O", 0.0818, 0.3245, 0.7268], ["O", 0.2987, 0.5768, 0.7975], ["O", 0.2592, 0.3391, 0.7868], ["O", 0.9023, 0.619, 0.549], ["O", 0.4715, 0.4275, 0.7336], ["O", 0.6716, 0.0158, 0.5533], ["O", 0.8633, 0.0877, 0.5941], ["O", 0.5828, 0.2606, 0.5518], ["O", 0.694, 0.2246, 0.8807], ["Sc", 0.4199, 0.8488, 0.6328], ["O", 0.6153, 0.621, 0.5554], ["O", 0.5032, 0.3508, 0.8193], ["Sc", 0.1499, 0.4942, 0.7653], ["O", 0.4084, 0.7573, 0.6929], ["O", 0.886, 0.3039, 0.8038], ["O", 0.3634, 0.2009, 0.5684], ["O", 0.4541, 0.5089, 0.6433], ["O", 0.6036, 0.7933, 0.638], ["O", 0.1825, 0.9113, 0.9539], ["O", 0.0301, 0.508, 0.6297], ["Sc", 0.3402, 0.4572, 0.8453], ["Sc", 0.2531, 0.8544, 0.5408], ["Sc", 0.7994, 0.3679, 0.9097], ["O", 0.9439, 0.8316, 0.9706], ["Sc", 0.178, 0.9379, 0.8358], ["O", 0.1042, 0.1045, 0.798], ["O", 0.5717, 0.7284, 0.9334], ["O", 0.368, 0.7662, 0.578], ["Sc", 0.1115, 0.1843, 0.6058], ["O", 0.9987, 0.6389, 0.9074], ["O", 0.7361, 0.4589, 0.8577], ["Sc", 0.636, 0.6046, 0.622], ["O", 0.0725, 0.8531, 0.8835], ["O", 0.5298, 0.6985, 0.7694], ["O", 0.0184, 0.9207, 0.4988], ["O", 0.3101, 0.8205, 0.8723], ["Sc", 0.8549, 0.7075, 0.9382], ["O", 0.1283, 0.1284, 0.4613], ["O", 0.6303, 0.1521, 0.9762], ["Sc", 0.9587, 0.743, 0.8475], ["Sc", 0.5493, 0.1601, 0.916], ["Sc", 0.4358, 0.621, 0.5344], ["Sc", 0.2264, 0.1477, 0.5195], ["Sc", 0.3926, 0.5719, 0.6973], ["O", 0.7554, 0.9745, 0.7916], ["O", 0.0237, 0.8635, 0.8037], ["O", 0.3031, 0.8776, 0.7881], ["Sc", 0.0401, 0.9965, 0.9297], ["O", 0.9139, 0.0757, 0.8515], ["O", 0.9822, 0.2697, 0.6458], ["O", 0.8296, 0.2184, 0.4935], ["O", 0.3928, 0.0748, 0.8989], ["O", 0.7946, 0.3811, 0.6909], ["Sc", 0.8069, 0.5815, 0.7111], ["O", 0.8488, 0.3467, 0.5665], ["O", 0.1797, 0.0194, 0.5647], ["Sc", 0.4423, 0.3408, 0.5141], ["O", 0.8173, 0.6018, 0.643], ["O", 0.6471, 0.6192, 0.4549], ["O", 0.4091, 0.8754, 0.9699], ["O", 0.5033, 0.2507, 0.6582], ["Sc", 0.7766, 0.9966, 0.8849], ["Sc", 0.8608, 0.4108, 0.6269], ["Sc", 0.8992, 0.316, 0.7393], ["O", 0.7354, 0.0253, 0.6696], ["Sc", 0.9522, 0.3409, 0.5169], ["Sc", 0.0374, 0.2122, 0.8507], ["O", 0.4844, 0.0044, 0.6061]]}, "structure_after_r2scan": {"lattice_angstrom": [[10.9, 0.0, 0.0], [0.0, 10.9, 0.0], [0.0, 0.0, 31.287]], "sites_fractional": [["Ga", 0.0325, 0.9878, 0.4428], ["Ga", 0.2209, 0.2296, 0.4306], ["Ga", 0.0019, 0.5224, 0.4294], ["Ga", 0.2347, 0.7234, 0.4405], ["Ga", 0.4828, 0.0437, 0.4491], ["Ga", 0.734, 0.2238, 0.4396], ["Ga", 0.5306, 0.5232, 0.4295], ["Ga", 0.7432, 0.7604, 0.4293], ["P", 0.1138, 0.3756, 0.3915], ["P", 0.3712, 0.1288, 0.3913], ["P", 0.1396, 0.8703, 0.3926], ["P", 0.3716, 0.6204, 0.3933], ["P", 0.6352, 0.3694, 0.3928], ["P", 0.8771, 0.1075, 0.3987], ["P", 0.6091, 0.8972, 0.3975], ["P", 0.8733, 0.6388, 0.3863], ["Ga", 0.9904, 0.2418, 0.3505], ["Ga", 0.2527, 0.999, 0.3482], ["Ga", 0.0075, 0.7573, 0.3473], ["Ga", 0.2482, 0.497, 0.3487], ["Ga", 0.5017, 0.2523, 0.349], ["Ga", 0.7473, 0.9998, 0.3509], ["Ga", 0.4994, 0.7555, 0.3517], ["Ga", 0.7515, 0.5008, 0.3477], ["P", 0.125, 0.125, 0.3048], ["P", 0.375, 0.375, 0.3048], ["P", 0.125, 0.625, 0.3048], ["P", 0.375, 0.875, 0.3048], ["P", 0.625, 0.125, 0.3048], ["P", 0.875, 0.375, 0.3048], ["P", 0.625, 0.625, 0.3048], ["P", 0.875, 0.875, 0.3048], ["Ga", 0.0, 0.0, 0.2613], ["Ga", 0.25, 0.25, 0.2613], ["Ga", 0.0, 0.5, 0.2613], ["Ga", 0.25, 0.75, 0.2613], ["Ga", 0.5, 0.0, 0.2613], ["Ga", 0.75, 0.25, 0.2613], ["Ga", 0.5, 0.5, 0.2613], ["Ga", 0.75, 0.75, 0.2613], ["P", 0.125, 0.375, 0.2177], ["P", 0.375, 0.125, 0.2177], ["P", 0.125, 0.875, 0.2177], ["P", 0.375, 0.625, 0.2177], ["P", 0.625, 0.375, 0.2177], ["P", 0.875, 0.125, 0.2177], ["P", 0.625, 0.875, 0.2177], ["P", 0.875, 0.625, 0.2177], ["Ga", 0.0, 0.25, 0.1742], ["Ga", 0.25, 0.0, 0.1742], ["Ga", 0.0, 0.75, 0.1742], ["Ga", 0.25, 0.5, 0.1742], ["Ga", 0.5, 0.25, 0.1742], ["Ga", 0.75, 0.0, 0.1742], ["Ga", 0.5, 0.75, 0.1742], ["Ga", 0.75, 0.5, 0.1742], ["P", 0.125, 0.125, 0.1306], ["P", 0.375, 0.375, 0.1306], ["P", 0.125, 0.625, 0.1306], ["P", 0.375, 0.875, 0.1306], ["P", 0.625, 0.125, 0.1306], ["P", 0.875, 0.375, 0.1306], ["P", 0.625, 0.625, 0.1306], ["P", 0.875, 0.875, 0.1306], ["Ga", 0.9977, 0.0024, 0.0881], ["Ga", 0.2495, 0.2482, 0.0866], ["Ga", 0.0017, 0.4973, 0.0883], ["Ga", 0.2584, 0.7455, 0.0891], ["Ga", 0.5022, 0.9956, 0.0843], ["Ga", 0.7472, 0.2511, 0.0872], ["Ga", 0.5008, 0.5022, 0.087], ["Ga", 0.7496, 0.7524, 0.0848], ["P", 0.1243, 0.3759, 0.0413], ["P", 0.3617, 0.1133, 0.0428], ["P", 0.135, 0.8759, 0.0502], ["P", 0.3915, 0.6357, 0.0395], ["P", 0.6169, 0.374, 0.043], ["P", 0.8748, 0.1288, 0.0438], ["P", 0.636, 0.8791, 0.035], ["P", 0.8791, 0.6192, 0.0437], ["Ga", 0.988, 0.2558, 0.9978], ["Ga", 0.2653, 0.9588, 0.9977], ["Ga", 0.0275, 0.7435, 0.0089], ["Ga", 0.2259, 0.5392, 0.0102], ["Ga", 0.4845, 0.2423, 0.0034], ["Ga", 0.7341, 0.0462, 0.9941], ["Ga", 0.5011, 0.7702, 0.9875], ["Ga", 0.771, 0.4712, 0.0035], ["O", 0.2075, 0.5959, 0.8783], ["O", 0.2899, 0.2845, 0.4802], ["Sc", 0.0531, 0.4901, 0.8798], ["O", 0.1523, 0.5122, 0.7011], ["Sc", 0.0533, 0.3872, 0.6649], ["Sc", 0.9384, 0.9344, 0.58], ["O", 0.5225, 0.4988, 0.4885], ["O", 0.279, 0.1194, 0.7455], ["O", 0.7901, 0.7642, 0.4869], ["O", 0.0957, 0.6405, 0.4566], ["Sc", 0.6264, 0.803, 0.7899], ["Sc", 0.8659, 0.013, 0.7881], ["Sc", 0.9553, 0.7002, 0.5008], ["O", 0.2546, 0.9755, 0.6694], ["O", 0.7313, 0.544, 0.9511], ["Sc", 0.3876, 0.2613, 0.7618], ["O", 0.5134, 0.8104, 0.8467], ["Sc", 0.1502, 0.7446, 0.9143], ["Sc", 0.6348, 0.9246, 0.6127], ["Sc", 0.8832, 0.6593, 0.6012], ["O", 0.9263, 0.3519, 0.8856], ["Sc", 0.8127, 0.5205, 0.805], ["O", 0.3923, 0.2704, 0.9538], ["Sc", 0.4699, 0.532, 0.7749], ["Sc", 0.226, 0.2004, 0.9175], ["Sc", 0.3021, 0.9333, 0.7298], ["O", 0.992, 0.5611, 0.8225], ["Sc", 0.6268, 0.0543, 0.7271], ["O", 0.6894, 0.7469, 0.7299], ["O", 0.5355, 0.5713, 0.6948], ["O", 0.6444, 0.4826, 0.7749], ["O", 0.5536, 0.2196, 0.737], ["Sc", 0.4212, 0.356, 0.598], ["Sc", 0.2933, 0.1306, 0.6355], ["O", 0.7987, 0.8321, 0.6033], ["O", 0.6003, 0.1538, 0.4688], ["O", 0.7511, 0.6954, 0.8188], ["O", 0.5878, 0.4115, 0.6238], ["Sc", 0.1217, 0.2014, 0.7563], ["O", 0.7685, 0.7872, 0.8929], ["O", 0.0909, 0.0941, 0.8819], ["O", 0.1414, 0.6458, 0.9764], ["O", 0.3858, 0.0215, 0.497], ["Sc", 0.5375, 0.3597, 0.6872], ["O", 0.831, 0.1184, 0.7315], ["O", 0.9141, 0.5126, 0.479], ["Sc", 0.3378, 0.7363, 0.8209], ["Sc", 0.6322, 0.3475, 0.8288], ["Sc", 0.8541, 0.0896, 0.6672], ["O", 0.4857, 0.9376, 0.727], ["O", 0.0176, 0.76, 0.5612], ["O", 0.8638, 0.3525, 0.9743], ["O", 0.1905, 0.3491, 0.8817], ["Sc", 0.5949, 0.6609, 0.8757], ["Sc", 0.6723, 0.6228, 0.5107], ["O", 0.4539, 0.5739, 0.8434], ["Sc", 0.4243, 0.9027, 0.9016], ["O", 0.5802, 0.0005, 0.9042], ["Sc", 0.7167, 0.1811, 0.5403], ["O", 0.8268, 0.0329, 0.9439], ["O", 0.1453, 0.2495, 0.6392], ["O", 0.356, 0.4529, 0.5472], ["Sc", 0.5193, 0.7626, 0.7053], ["O", 0.8808, 0.5131, 0.7447], ["O", 0.0857, 0.163, 0.9625], ["O", 0.0512, 0.2843, 0.5441], ["O", 0.9858, 0.0153, 0.6353], ["O", 0.2904, 0.7437, 0.4958], ["Sc", 0.4559, 0.0785, 0.5526], ["O", 0.0161, 0.3223, 0.727], ["O", 0.2637, 0.5698, 0.7904], ["O", 0.1933, 0.3394, 0.788], ["O", 0.825, 0.5845, 0.5481], ["O", 0.3929, 0.4161, 0.7279], ["O", 0.628, 0.0221, 0.5594], ["O", 0.8629, 0.0948, 0.5692], ["O", 0.5355, 0.2566, 0.5509], ["O", 0.6414, 0.2705, 0.8874], ["Sc", 0.3432, 0.8459, 0.633], ["O", 0.5511, 0.6553, 0.5588], ["O", 0.4469, 0.3476, 0.8147], ["Sc", 0.1024, 0.492, 0.7625], ["O", 0.3303, 0.7489, 0.6925], ["O", 0.8103, 0.3172, 0.8034], ["O", 0.3131, 0.1977, 0.5725], ["O", 0.3788, 0.5352, 0.628], ["O", 0.5291, 0.7853, 0.6401], ["O", 0.171, 0.9141, 0.9514], ["O", 0.955, 0.4958, 0.626], ["Sc", 0.3009, 0.4567, 0.8429], ["Sc", 0.1765, 0.856, 0.5347], ["Sc", 0.7682, 0.387, 0.9138], ["O", 0.9396, 0.826, 0.9686], ["Sc", 0.1234, 0.9447, 0.8353], ["O", 0.0337, 0.1062, 0.7988], ["O", 0.5249, 0.7261, 0.9311], ["O", 0.2844, 0.7678, 0.5791], ["Sc", 0.0092, 0.1839, 0.597], ["O", 0.9683, 0.6335, 0.9061], ["O", 0.7047, 0.4912, 0.8628], ["Sc", 0.5622, 0.6009, 0.6229], ["O", 0.0267, 0.8584, 0.8842], ["O", 0.4674, 0.7147, 0.7695], ["O", 0.0329, 0.8776, 0.488], ["O", 0.2674, 0.8363, 0.8722], ["Sc", 0.8347, 0.6988, 0.9422], ["O", 0.1221, 0.1204, 0.4618], ["O", 0.609, 0.1506, 0.9763], ["Sc", 0.9167, 0.7401, 0.8479], ["Sc", 0.5159, 0.1673, 0.918], ["Sc", 0.3717, 0.6351, 0.5428], ["Sc", 0.1853, 0.1763, 0.5227], ["Sc", 0.3236, 0.5632, 0.6865], ["O", 0.6878, 0.9729, 0.7828], ["O", 0.9657, 0.8677, 0.8049], ["O", 0.2404, 0.874, 0.7887], ["Sc", 0.0168, 0.9947, 0.935], ["O", 0.838, 0.0744, 0.8489], ["O", 0.8991, 0.2587, 0.648], ["O", 0.8074, 0.268, 0.4901], ["O", 0.3575, 0.0853, 0.8973], ["O", 0.7239, 0.3823, 0.6934], ["Sc", 0.7298, 0.5761, 0.7104], ["O", 0.7894, 0.3294, 0.5709], ["O", 0.122, 0.0237, 0.559], ["Sc", 0.4426, 0.3466, 0.5052], ["O", 0.744, 0.5968, 0.6438], ["O", 0.6349, 0.6435, 0.4459], ["O", 0.4013, 0.8971, 0.9703], ["O", 0.4135, 0.2574, 0.6542], ["Sc", 0.7465, 0.9725, 0.8912], ["Sc", 0.783, 0.4036, 0.6282], ["Sc", 0.8334, 0.316, 0.7392], ["O", 0.6819, 0.0282, 0.6646], ["Sc", 0.9037, 0.3877, 0.5255], ["Sc", 0.9662, 0.2012, 0.8518], ["O", 0.4262, 0.9955, 0.6091]]}, "definitions": "The barrier for holes is the channel's valence edge less the insulator's, and that for electrons is the insulator's conduction edge less the channel's. By our own rule, the glass's valence edge passes over one filled level for every 20 anions, which in oxides usually puts it 0.2 to 0.7 eV under the highest, and with nitrogen can put it further. Its conduction edge passes over up to as many empty levels that are spread over fewer than ten atoms.", "run_times": ["r²SCAN and HSE06 on the channel's crystal in our DFT code (8 atoms): 15 s on 16 vCPUs (AMD EPYC).", "melt, quench and vibrations of the glass with PET-MAD, 6 runs (105 atoms): 959 to 2,937 s each on 4 vCPUs (AMD EPYC, Intel Xeon).", "r²SCAN relaxation of the glass in our DFT code, 6 runs (105 atoms): 75 to 466 s each on 16 vCPUs (AMD EPYC, Intel Xeon).", "levels of the glass in our DFT code, once with HSE06 and twice with dielectric-dependent PBE0, 6 runs (105 atoms): 253 to 497 s each on 16 vCPUs (AMD EPYC).", "melt and quench of the insulator on the channel with PET-MAD, 10 runs (225 atoms): 481 to 1,650 s each on 16 vCPUs (AMD EPYC, Intel Xeon).", "r²SCAN relaxation of the stack in our DFT code, 10 runs (225 atoms): 153 to 528 s each on 16 vCPUs (Intel Xeon)."]}